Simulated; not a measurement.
{"formula": "V7Ga3", "space_group": "C2/m", "property": "orbital make-up of the electronic states", "method": {"name": "r²SCAN, with Löwdin's projections of the states", "program": "our DFT code", "known_error": "In our tests on 61 crystals, our DFT code and VASP agreed within 0.05 eV on a centre and 1 point on a share nine times in ten, but another choice of orbitals often changes a share by 10 to 60% of itself, and typically moves a centre by 0.1 eV, or by 0.3 for an early metal's d and 0.7 for a metal's p."}, "notes": ["Our DFT code projects the states on free atoms' orbitals, made orthogonal by Löwdin's method, and our own script averages over energy, so counts and shares are approximate.", "A shell's centre is the mean energy of the middle 80% of its filled states, over all its element's atoms, and its marks are the means around their 10% and 90% points. Its count includes its share of the bonds, so a formally empty shell has one too.", "Energies are from the Fermi level, and states are counted down to −17 eV. A shell may have gaps between its marks, so its centre is a mean and needn't be a level. Weight in a distant band can pull a mark far out, and the centre too.", "Densities of states are of both spins, and are converged to about 5%, except beside narrow peaks and in dips. Those at the Fermi level are averaged over about 0.1 eV, so beside a steep edge they take in its tail.", "The rest of the states lies in shells that aren't named, such as most elements' outer s, or in no orbital, as between the atoms. Most metals' empty p shells aren't projected on, so their neighbours' counts and shares take in part of that weight.", "The remaining notes are on the crystal's structure and ground state.", "r²SCAN can give a metal moments that are too large, or that the real one lacks, and can choose the wrong order.", "r²SCAN's large moments on V made several metals' volumes over 5% too large in our tests."], "values": {"filled_shells": {"V 3d": {"electrons_per_atom": 3.9, "centre_eV": -1.6, "lower_mark_eV": -3.6, "upper_mark_eV": -0.5}, "Ga 4s": {"electrons_per_atom": 1.2, "centre_eV": -7.13, "lower_mark_eV": -8.8, "upper_mark_eV": -4.1}, "Ga 4p": {"electrons_per_atom": 2.7, "centre_eV": -2.9, "lower_mark_eV": -5.7, "upper_mark_eV": -0.9}}, "states_at_the_fermi_level_per_eV_per_atom": 0.55, "mean_states_per_eV_per_atom_in_ranges_from_the_fermi_level": {"−1.5 to 0 eV": 1.11, "−0.3 to 0 eV": 0.63, "0 to 0.3 eV": 0.44, "0 to 1.5 eV": 0.82}, "shares_at_the_fermi_level_percent": {"V 3d": 85, "Ga 4p": 8, "Ga 4s": 1, "the rest": 6}, "states_at_the_fermi_level_per_eV_per_atom_of_its_element": {"V 3d": 0.67, "Ga 4s": 0.013, "Ga 4p": 0.15}}, "structure": {"cell": {"a": 13.172, "b": 4.225, "c": 5.285, "beta": 107.92}, "sites": [["V", "2a", 0, 0, 0], ["V", "4i", 0.1991, 0, 0.781], ["V", "4i", 0.3978, 0, 0.1086], ["V", "4i", 0.4005, 0, 0.6134], ["Ga", "2c", 0, 0, 0.5], ["Ga", "4i", 0.1999, 0, 0.2686]], "relaxed_in": "r²SCAN", "starting_structure": "a calculated one from the Alexandria database"}, "ground_state": {"method": "r²SCAN", "program": "our DFT code", "energy_above_hull_meV_per_atom": 21, "magnetic_order": "antiferromagnetic"}, "notes_on_the_results": {"notes": ["Within 1.5 eV of the Fermi level the density of states, per eV and atom and averaged over about 0.1 eV, is highest (1.69) at −1.35 eV. It stays above half of that from −2.12 to −0.43 eV, which reaches beyond those 1.5 eV. Within 1.5 eV of the Fermi level it is lowest (0.42) at +0.15 eV."]}, "run_times": {"this_property": ["Our DFT code, r²SCAN single point with density of states (20 atoms, 9×9×9 k-mesh, 16×16×16 k-mesh for the density of states, spin-polarised): 6.9 min on 16 vCPUs (AMD EPYC)."]}}